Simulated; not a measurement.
{"formula": "C15H11NO2S6", "space_group": "P-1", "property": "relaxed structure and formation energy", "method": {"name": "r²SCAN+rVV10", "program": "dft", "known_error": "On molecular and organic crystals with hydrogen in our tests, none with a Hubbard U, it put 14 formation energies 0.1 eV per atom below their measured enthalpies, and made volumes 5% too small, on average. Its competing phases and elements may have used any of our builds. Put on one zero, their energies agreed within 0.13 meV per atom in nine of ten, but about one magnetic run in fifty ended in another state."}, "notes": ["The hull is built from a list of measured and predicted phases of these elements, in the same method. Most of those were relaxed by a learned potential and then loosely by DFT, which in a few left the potential's cell as it was.", "The formation energy leaves out zero-point energy, which matters with so much hydrogen.", "The cohesive energy is relative to free atoms, and not to free molecules.", "An organic compound can lie far above the hull and still keep, since its bonds change only over high barriers.", "The groups are judged by their atoms' distances, and leave out bonds to metals.", "A label such as C1 counts that element's sites, in the structure's order.", "The formation energy is relative to graphite, H₂ molecules, O₂ molecules, N₂ molecules and orthorhombic S₈.", "Our list of phases has no other structure of this formula, so none was compared."], "caution": "Some of these results are doubtful; see the notes after them.", "structure": {"cell": {"a": 8.15, "b": 10.377, "c": 11.445, "alpha": 63.5, "beta": 87.96, "gamma": 72.67}, "sites": [["C", "2i", 0.0093, 0.1732, 0.0608], ["C", "2i", 0.1097, 0.3172, 0.1902], ["C", "2i", 0.1203, 0.2051, 0.7897], ["C", "2i", 0.1475, 0.1506, 0.6973], ["C", "2i", 0.19, 0.1658, 0.0194], ["C", "2i", 0.2161, 0.1162, 0.9132], ["C", "2i", 0.2118, 0.3707, 0.0968], ["C", "2i", 0.2323, 0.8871, 0.4929], ["C", "2i", 0.2702, 0.4433, 0.2744], ["C", "2i", 0.2729, 0.6801, 0.4556], ["C", "2i", 0.3025, 0.5256, 0.3302], ["C", "2i", 0.3346, 0.9768, 0.9367], ["C", "2i", 0.3514, 0.9322, 0.8381], ["C", "2i", 0.3599, 0.7404, 0.3537], ["C", "2i", 0.4014, 0.8951, 0.4362], ["H", "2i", -0.0027, 0.0591, 0.1036], ["H", "2i", 0.0265, 0.3153, 0.7646], ["H", "2i", 0.0885, 0.7522, 0.0239], ["H", "2i", 0.0743, 0.2182, 0.6006], ["H", "2i", 0.1234, 0.9658, 0.4169], ["H", "2i", 0.2242, 0.9129, 0.5758], ["H", "2i", 0.2875, 0.0874, 0.1038], ["H", "2i", 0.4116, 0.9024, 0.0311], ["H", "2i", 0.4103, 1.0092, 0.3987], ["H", "2i", 0.4415, 0.8228, 0.8554], ["H", "2i", 0.5114, 0.8137, 0.5101], ["O", "2i", 0.2204, 0.7355, 0.5425], ["O", "2i", 0.4132, 0.8622, 0.3256], ["N", "2i", 0.2602, 0.0165, 0.7196], ["S", "2i", 0.0469, 0.7639, 0.8127], ["S", "2i", 0.1417, 0.3242, 0.3384], ["S", "2i", 0.2284, 0.5151, 0.4788], ["S", "2i", 0.224, 0.3522, 0.953], ["S", "2i", 0.3633, 0.4409, 0.135], ["S", "2i", 0.4289, 0.645, 0.2589]], "relaxed_in": "r²SCAN+rVV10", "before_relaxation": {"source": "a measured one from the Crystallography Open Database", "space_group": "P-1", "cell": {"a": 8.406, "b": 10.509, "c": 11.532, "alpha": 64.76, "beta": 86.92, "gamma": 72.44}, "sites": [["C", "2i", 0.0205, 0.1764, 0.0658], ["C", "2i", 0.1098, 0.3221, 0.1911], ["C", "2i", 0.1286, 0.2007, 0.7896], ["C", "2i", 0.161, 0.1391, 0.703], ["C", "2i", 0.1835, 0.1742, 0.0161], ["C", "2i", 0.2101, 0.1205, 0.9116], ["C", "2i", 0.2125, 0.3685, 0.0998], ["C", "2i", 0.2441, 0.8809, 0.4974], ["C", "2i", 0.2659, 0.4498, 0.2713], ["C", "2i", 0.2699, 0.6839, 0.451], ["C", "2i", 0.2997, 0.5291, 0.3273], ["C", "2i", 0.3204, 0.984, 0.938], ["C", "2i", 0.3437, 0.9336, 0.8443], ["C", "2i", 0.363, 0.7352, 0.3566], ["C", "2i", 0.3938, 0.8941, 0.4344], ["H", "2i", 0.0138, 0.0766, 0.0985], ["H", "2i", 0.053, 0.2948, 0.766], ["H", "2i", 0.0634, 0.7623, 0.0067], ["H", "2i", 0.1042, 0.1943, 0.6215], ["H", "2i", 0.1493, 0.9575, 0.4394], ["H", "2i", 0.2479, 0.8999, 0.5723], ["H", "2i", 0.2674, 0.1022, 0.0878], ["H", "2i", 0.3791, 0.9256, 0.0186], ["H", "2i", 0.393, 0.9959, 0.4027], ["H", "2i", 0.4195, 0.8403, 0.8647], ["H", "2i", 0.4889, 0.8332, 0.498], ["O", "2i", 0.2147, 0.7415, 0.5379], ["O", "2i", 0.4192, 0.8537, 0.3297], ["N", "2i", 0.2668, 0.0077, 0.7281], ["S", "2i", 0.0403, 0.7606, 0.8102], ["S", "2i", 0.1332, 0.3397, 0.3339], ["S", "2i", 0.2195, 0.5256, 0.4721], ["S", "2i", 0.2301, 0.3463, 0.9579], ["S", "2i", 0.3577, 0.4418, 0.1334], ["S", "2i", 0.4319, 0.6391, 0.262]]}}, "values": {"formation_energy_eV_per_atom": 0.031, "energy_above_hull_meV_per_atom": 306, "cohesive_energy_eV_per_atom": 4.83, "band_gap_eV": 1.74, "gap_is_direct": false, "least_direct_gap_eV": 1.77, "density_g_per_cm3": 1.74, "volume_Å3_per_atom": 11.74, "magnetic_order": "none", "covalent_groups_of_non_metals_per_formula_unit": {"C15H11NO2S6": 1}, "dimensions_of_bonding": 0, "is_polar": false, "nearest_neighbours_Å": {"C–H": 1.08, "C–C": 1.34, "C–N": 1.34, "C–O": 1.36, "C–S": 1.73}, "neighbours": {"C1": "2 H at 1.09 Å (109° apart), 1 C at 1.52 Å and 1 S at 1.83 Å (C–C–S 116°)", "C2, C7, C9 and C11": "1 C at 1.35 to 1.36 Å and 2 S at 1.73 to 1.76 Å", "C3 and C12": "1 H at 1.08 Å and 2 C at 1.39 Å (C–C–C 119°)", "C4 and C13": "1 H at 1.08 to 1.09 Å, 1 N at 1.34 Å and 1 C at 1.39 Å (N–C–C 124°)", "C5": "1 H at 1.09 Å, 2 C at 1.50 and 1.52 Å (C–C–C 110°) and 1 S at 1.84 Å", "C6": "3 C (2 at 1.39 and 1 at 1.50 Å)", "C8 and C15": "2 H at 1.09 to 1.10 Å (110 to 111° apart), 1 O at 1.44 to 1.45 Å and 1 C at 1.51 Å (O–C–C 111°)", "C10 and C14": "1 C at 1.34 Å, 1 O at 1.36 Å (C–C–O 125°) and 1 S at 1.75 to 1.76 Å", "H1, H2, H3, H4, H5, H6, H7, H8, H9, H10 and H11": "1 C at 1.08 to 1.10 Å", "O1 and O2": "2 C at 1.36 to 1.45 Å (110° apart)", "N": "2 C at 1.34 Å (117° apart)", "S1, S2, S3, S4, S5 and S6": "2 C at 1.73 to 1.84 Å (93 to 104° apart)"}, "lowest_mixture_of_other_formulas": [{"formula": "C", "share_of_atoms": 0.407}, {"formula": "(NH4)2S5", "space_group": "P2_1/c", "share_of_atoms": 0.214, "formation_energy_eV_per_atom": -0.3, "structure_is_from": "the Materials Project"}, {"formula": "H2O", "space_group": "R-3", "share_of_atoms": 0.171, "formation_energy_eV_per_atom": -1.067, "structure_is_from": "the Materials Project"}, {"formula": "CH4", "space_group": "I-43m", "share_of_atoms": 0.107, "formation_energy_eV_per_atom": -0.258, "structure_is_from": "the Materials Project"}, {"formula": "S", "share_of_atoms": 0.1}], "energy_above_that_mixture_meV_per_atom": 306}, "measured": ["Measured at an unlisted temperature: a = 8.406 Å, b = 10.509 Å, c = 11.532 Å, α = 64.76°, β = 86.92° and γ = 72.44° (Ota et al., New Journal of Chemistry, 2005; COD 7050002). The relaxed volume is 6.1% smaller. In the measured cell, the relaxed fractional coordinates put every atom but H within 0.15 Å of its measured place, and every H within 0.32 Å. A measured place of H is often rough, above all where it was found with X-rays, which hardly see H and put it too near the atom that it is bonded to."], "notes_on_the_results": {"notes": ["DFT reaches this structure both by itself and after a learned potential has taken the relaxation's first steps. No distortion of lower symmetry was looked for, except any that an order of spins or orbitals brings, so the crystal may be unstable against one.", "Its volume ends 6% smaller than in the measured structure from which it began. The calculation leaves out thermal and zero-point expansion.", "The strongest bonds, judged by their lengths, form separate C₁₅H₁₁O₂NS₆ groups, and the shortest contact between those is H–N at 2.40 Å. Between atoms other than H it is O–N at 3.20 Å.", "No moments survive from a start with parallel spins.", "The band gap is indirect, from a point near k = (0.11, 0.4, −0.28) to the zone-boundary point k = (0.5, 0.5, 0). The least direct gap lies at a point near k = (−0.24, 0.51, 0.31). Here k is in the reciprocal axes of the conventional cell.", "In our tests on crystals of molecules, so narrow a gap in r²SCAN+rVV10 was typically 25 to 40% narrower than HSE06's, which may itself be too narrow."]}, "run_times": {"relaxation_and_ground_state": ["The learned potential PET-MAD, first guess at the structure, which DFT may not use (70 atoms): 54 s on 4 vCPUs (AMD EPYC).", "r²SCAN+rVV10 single point, 2 runs (70 atoms, 12 k-points, spin-polarised): 9 to 10 s each on 16 vCPUs (AMD EPYC).", "r²SCAN+rVV10 relaxation, 5 runs (70 atoms): from 16 s (12 k-points, 2 steps) to 94 s (12 k-points, 17 steps) on 16 vCPUs (Intel Xeon), summing to 4.0 min.", "r²SCAN+rVV10 single point with band energies, 3 runs (70 atoms, 12 k-points): from 39 s (bands at 15 k-points) to 76 s (bands at 81 k-points) on 16 vCPUs (Intel Xeon), summing to 2.8 min.", "Together these used 2.0 vCPU-hours."]}}